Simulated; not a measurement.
{"formula": "Cd2Zn2Te3Se", "space_group": "C2", "property": "infrared spectrum", "method": {"name": "r²SCAN+rVV10, from the harmonic vibrations at Γ and the Born charges, with the response to a field in r²SCAN", "program": "dft", "known_error": "In our tests of r²SCAN on 200 measured infrared and Raman lines of 41 crystals, half of the frequencies were within 1.6% and nine in ten within 7%, soft ones worst, but no intensity was compared with a measurement."}, "notes": ["By symmetry, the optical modes are 10A + 11B, seen in both Raman and infrared spectra.", "Only a few kinds of bond are examined in naming a mode's motion, so it may also stretch others.", "The lines are at their harmonic, transverse frequencies. Stability away from Γ wasn't calculated. Intensities are areas, averaged over directions and for a mole of the formula as it's written. A relative one has the largest as 100. Brackets give the direction of the field that is absorbed. Only the main shares of the kinetic energy are given.", "The values leave out spin–orbit coupling.", "The remaining notes are on the crystal's structure and ground state.", "The gap in r²SCAN+rVV10 is typically 20 to 30% too narrow, by our tests.", "With spin–orbit coupling a gap in r²SCAN+rVV10 is usually too narrow, so it needn't be nearer the real one than the gap without."], "values": {"infrared_active_lines": 21, "strongest_line_cm-1": 171, "its_intensity_km_per_mol": 276, "total_intensity_km_per_mol": 1152, "highest_polar_longitudinal_frequency_cm-1": 219, "lines": [{"frequency_cm-1": 42, "symmetry": "B (⊥ b)", "relative_intensity": 0, "raman_active": true, "kinetic_energy": "Cd 50%, Te 33%"}, {"frequency_cm-1": 42, "symmetry": "A (∥ b)", "relative_intensity": 0, "raman_active": true, "kinetic_energy": "Cd 49%, Te 35%"}, {"frequency_cm-1": 56, "symmetry": "A (∥ b)", "relative_intensity": 0, "raman_active": true, "kinetic_energy": "Cd 51%, Te 26%, Zn 17%"}, {"frequency_cm-1": 57, "symmetry": "B (⊥ b)", "relative_intensity": 0, "raman_active": true, "kinetic_energy": "Cd 37%, Te 30%, Zn 27%"}, {"frequency_cm-1": 67, "symmetry": "A (∥ b)", "relative_intensity": 0, "raman_active": true, "kinetic_energy": "Te 47%, Zn 34%, Cd 18%"}, {"frequency_cm-1": 68, "symmetry": "B (⊥ b)", "relative_intensity": 0, "raman_active": true, "kinetic_energy": "Zn 39%, Te 28%, Cd 18%"}, {"frequency_cm-1": 135, "symmetry": "A (∥ b)", "relative_intensity": 12, "raman_active": true, "kinetic_energy": "Te 60%, Cd 33%"}, {"frequency_cm-1": 135, "symmetry": "B (⊥ b)", "relative_intensity": 7, "raman_active": true, "kinetic_energy": "Te 78%"}, {"frequency_cm-1": 139, "symmetry": "B (⊥ b)", "relative_intensity": 16, "raman_active": true, "kinetic_energy": "Cd 59%, Te 21%, Zn 18%"}, {"frequency_cm-1": 140, "symmetry": "A (∥ b)", "relative_intensity": 6, "raman_active": true, "kinetic_energy": "Te 36%, Cd 33%, Zn 19%"}, {"frequency_cm-1": 146, "symmetry": "B (⊥ b)", "relative_intensity": 26, "raman_active": true, "kinetic_energy": "Te 63%, Cd 28%"}, {"frequency_cm-1": 149, "symmetry": "B (⊥ b)", "relative_intensity": 24, "raman_active": true, "kinetic_energy": "Te 70%"}, {"frequency_cm-1": 154, "symmetry": "A (∥ b)", "relative_intensity": 18, "raman_active": true, "kinetic_energy": "Cd 44%, Te 44%"}, {"frequency_cm-1": 156, "symmetry": "A (∥ b)", "relative_intensity": 7, "raman_active": true, "kinetic_energy": "Cd 41%, Te 25%, Zn 25%"}, {"frequency_cm-1": 171, "symmetry": "B (⊥ b)", "relative_intensity": 100, "raman_active": true, "kinetic_energy": "Se 46%, Zn 24%, Cd 19%"}, {"frequency_cm-1": 172, "symmetry": "B (⊥ b)", "relative_intensity": 38, "raman_active": true, "kinetic_energy": "Zn 63%, Te 34%", "motion": "stretches Zn–Te"}, {"frequency_cm-1": 172, "symmetry": "A (∥ b)", "relative_intensity": 38, "raman_active": true, "kinetic_energy": "Zn 64%, Te 27%", "motion": "stretches Zn–Te"}, {"frequency_cm-1": 177, "symmetry": "A (∥ b)", "relative_intensity": 27, "raman_active": true, "kinetic_energy": "Zn 55%, Te 45%", "motion": "stretches Zn–Te"}, {"frequency_cm-1": 178, "symmetry": "B (⊥ b)", "relative_intensity": 5, "raman_active": true, "kinetic_energy": "Te 34%, Zn 32%, Se 27%", "motion": "stretches Zn–Te"}, {"frequency_cm-1": 195, "symmetry": "A (∥ b)", "relative_intensity": 32, "raman_active": true, "kinetic_energy": "Zn 47%, Se 43%", "motion": "stretches Zn–Se"}, {"frequency_cm-1": 203, "symmetry": "B (⊥ b)", "relative_intensity": 61, "raman_active": true, "kinetic_energy": "Se 53%, Zn 41%", "motion": "stretches Zn–Se"}]}, "structure": {"cell": {"a": 13.68, "b": 6.223, "c": 6.215, "beta": 116.54}, "sites": [["Cd", "4c", 0.1208, 0, 0.8609], ["Zn", "4c", 0.12, 0.4766, 0.3829], ["Te", "2a", 0, 0.711, 0], ["Te", "4c", 0.2501, 0.2364, 0.2751], ["Se", "2b", 0, 0.2624, 0.5]], "relaxed_in": "r²SCAN+rVV10", "starting_structure": "a calculated one from the Open Quantum Materials Database"}, "ground_state": {"method": "r²SCAN+rVV10", "program": "dft", "energy_above_hull_meV_per_atom": 23, "magnetic_order": "none"}, "notes_on_the_results": {"notes": ["The Born charges, as means over directions and each element's atoms, are 2.20 for Cd, 2.08 for Zn, −2.04 for Te and −2.46 for Se."]}, "run_times": {"this_property": ["r²SCAN+rVV10 finite-difference Γ-point phonons with their ground state (8 atoms, 96 k-points): 2.4 min on 16 vCPUs (AMD EPYC).", "r²SCAN DFPT permittivity and Born charges with their ground state (8 atoms, 96 k-points, 320-point k-mesh for the density and further k-points of its own for the field's response): 99 s on 16 vCPUs (AMD EPYC).", "Together these used 65 vCPU-minutes."]}}